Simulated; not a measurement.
{"material": "amorphous SiO₂/largely crystalline HfO₂ with an oxide layer of 75% Y and 25% Ti", "family": "dipole layers between amorphous silica and largely crystalline hafnia", "design": {"dopant": "Ti", "codopant": "Y", "share": 75}, "added_cations_1e14_per_cm2": {"Ti": 1.81, "Y": 5.44}, "method": "Learned potentials made this structure. NEP89 quenched the two films, and PET-MAD relaxed them, and then, with every mass set to 25 u, melted the middle of the stack at 5000 K, held it at 3200 K for 4.5 ps, cooled it to 1400 K in 9 ps and then to 100 K, and relaxed it. r²SCAN at 500 eV (PAW, Γ point, dipole correction) then relaxed it for up to 12 steps, towards 0.12 eV/Å. Atoms tagged 0 stayed where the potentials put them, and those tagged 2 moved as one body. The undoped stacks' and crystalline oxides' values were calculated beforehand in the DFT code, with the same PAW files. A threshold shift is the vacuum step of a blank, which is the same stack with a layer of HfO₂, less this stack's.", "check_against_measurements": "This method missed its check: for six elements, differences between mean shifts were 0.32 V off, where 0.25 was allowed and predicting no change gives 0.44. That supports a large change's direction, and not its size. The other quantities are unchecked. Measured with Ti alone, in other stacks: about +0.25 V for 1 nm of its oxide (Maeng et al., Applied Physics Letters 96, 082905, 2010). Measured with Y alone, in other stacks: −0.14 V for 0.1 nm of its oxide, and −0.22 V for 0.7 nm (Zheng et al., IEEE Transactions on Electron Devices, 2022).", "limits": "There is no silicon channel, gate metal or fixed charge, and the layer was put at the interface by hand. The potentials have no explicit long-range electrostatics. PET-MAD's energies favour large dipoles more than r²SCAN's do, so it probably exaggerates differences between layers. The slab's free faces can set its gap. The melt's height is fixed by an assumed volume for each oxide, which the added thickness mostly repeats.", "note": "This is one small glass. Its step scatters from glass to glass by 0.6 to 1.2 V, depending on the layer, so only the mean of many is a prediction. A state's shares are as the DFT code divides it among the atoms, and another division would give other shares.", "zero_of_the_shifts": "The blank only adds HfO₂ to HfO₂, which should shift nothing, yet its vacuum step lies 0.26 ± 0.05 V from that of the stack with no layer, for an unknown cause. So the zero of these shifts is unsure by about that much, and those from the blank were mostly more negative than the measured ones. This layer's mean shift is negative from the blank and positive from the stack with no layer, so the calculation doesn't show which way it moves a threshold.", "threshold_shift_of_all_cells_V": {"mean": -0.217, "standard_error": 0.07, "cells": 128, "mean_from_the_stack_with_no_layer": 0.047}, "r2SCAN": {"vacuum_step_hafnia_less_silica_eV": -2.821, "slab_gap_eV": 2.879, "highest_filled_state_shares": {"O": 0.95, "Si": 0.03, "Hf": 0.0, "Ti": 0.0, "Y": 0.01}, "lowest_empty_state_shares": {"O": 0.2, "Si": 0.0, "Hf": 0.04, "Ti": 0.75, "Y": 0.01}, "threshold_shift_V": 0.877, "largest_force_left_eV_per_angstrom": 0.091, "dopants": {"Ti": {"effective_coordination_number": 3.62, "oxygen_bond_angstrom": 1.828, "share_of_its_oxygens_on_Si": 0.12, "share_of_its_oxygens_on_Hf": 0.5}, "Y": {"effective_coordination_number": 5.67, "oxygen_bond_angstrom": 2.275, "share_of_its_oxygens_on_Si": 0.52, "share_of_its_oxygens_on_Hf": 0.55}}, "Si_O_Si_bridges": 41, "oxygens_on_one_Si": 14, "O_O_bonds": 0}, "structure_from_the_learned_potentials": {"cell_angstrom": [10.5, 10.5, 29.0], "elements": "O O O O O Si Si O Si Si Si Si O O O O O O Si O O O Si O Si Si O Si Si O O O O O O Si O O O O Si O O O O Si Si Si O O O Si Si Si O O O O O O O Si O O O Si O O Si Si O O Hf Hf O Hf Hf O Hf O O O O O Hf O O O O Hf O O Hf Hf Hf Hf Hf O Hf O O Hf Hf O O O O O O O O Hf O O Hf O Hf O O O O O Hf O O Hf O O O O O Hf O O O O Hf O Hf O O O Hf O O O O O Ti O O O Y Ti Y O O O O O Y Y Y Y O", "tags": "111000101010110100111100010011000101110011101011010100111101110001110000212121122211121111122121111122212111222222222221211111122122211121121222111111111111111111111", "positions_angstrom": [[4.251, 10.286, 12.264], [1.012, 7.988, 9.308], [8.728, 9.157, 10.627], [3.056, 2.138, 5.205], [9.836, 2.84, 7.498], [6.588, 8.017, 8.454], [8.137, 7.618, 10.714], [6.633, 6.939, 7.25], [2.614, 8.251, 9.19], [5.746, 5.693, 6.762], [6.071, 6.536, 12.45], [9.728, 3.36, 5.943], [7.722, 0.811, 9.933], [3.223, 1.719, 13.964], [7.892, 8.933, 8.3], [2.433, 1.347, 11.451], [4.562, 0.267, 6.372], [6.863, 2.815, 7.438], [3.842, 8.715, 12.109], [0.703, 1.492, 9.526], [7.628, 4.54, 13.998], [5.176, 7.791, 12.022], [1.737, 2.535, 6.039], [1.404, 1.349, 7.115], [3.181, 6.99, 6.618], [0.295, 6.589, 9.707], [0.522, 5.616, 8.447], [4.098, 9.515, 7.239], [8.514, 3.623, 13.008], [9.912, 9.461, 15.963], [2.936, 9.624, 8.39], [5.341, 8.984, 8.128], [10.031, 4.957, 6.068], [10.217, 1.755, 11.898], [1.696, 6.51, 6.217], [1.008, 1.988, 11.021], [3.155, 8.389, 10.676], [9.241, 7.042, 16.928], [3.284, 7.019, 8.252], [5.412, 4.876, 8.124], [3.679, 1.305, 12.491], [9.824, 4.466, 12.541], [6.711, 7.399, 9.923], [1.871, 3.975, 6.807], [7.475, 3.114, 11.797], [6.883, 3.196, 5.843], [0.863, 4.691, 11.966], [5.892, 3.464, 11.386], [3.531, 8.483, 6.116], [5.7, 5.066, 11.784], [0.426, 2.668, 5.083], [10.437, 8.114, 16.794], [5.512, 3.273, 8.238], [0.095, 1.511, 8.07], [9.211, 6.678, 9.976], [2.92, 8.195, 13.317], [0.903, 6.106, 11.144], [1.304, 3.59, 10.906], [6.562, 4.777, 5.714], [4.815, 2.539, 12.192], [7.771, 1.168, 19.113], [8.474, 10.184, 9.137], [9.449, 0.382, 7.972], [4.343, 6.039, 6.038], [8.344, 2.953, 5.235], [9.318, 8.984, 14.451], [5.635, 3.067, 9.836], [9.582, 9.946, 13.279], [0.892, 5.282, 6.908], [4.426, 1.811, 5.996], [4.299, 2.592, 7.419], [5.72, 2.302, 5.148], [7.432, 1.802, 23.487], [7.266, 2.972, 19.765], [2.179, 0.658, 23.906], [0.617, 8.008, 19.885], [3.932, 1.808, 23.487], [10.475, 1.094, 19.133], [9.129, 0.3, 17.887], [2.176, 5.912, 23.914], [0.429, 3.061, 21.908], [9.179, 8.351, 23.856], [5.562, 7.085, 19.916], [5.376, 1.943, 19.287], [3.879, 3.266, 19.774], [5.684, 0.658, 23.91], [1.628, 4.045, 15.848], [3.352, 5.975, 15.421], [4.057, 4.494, 18.219], [7.486, 3.034, 15.672], [9.053, 1.876, 16.716], [0.427, 5.587, 22.1], [3.927, 7.062, 23.484], [0.594, 2.89, 19.816], [9.18, 9.719, 22.378], [5.777, 5.685, 18.454], [7.405, 8.218, 19.798], [7.497, 9.358, 18.105], [9.125, 5.248, 18.122], [9.154, 3.902, 20.08], [9.177, 5.91, 23.917], [0.428, 1.804, 23.487], [5.681, 9.723, 22.382], [5.72, 4.316, 20.272], [5.679, 5.914, 23.914], [4.26, 7.119, 17.741], [9.009, 4.478, 16.198], [1.212, 1.464, 16.642], [7.432, 0.336, 22.089], [5.679, 3.1, 23.862], [9.18, 3.096, 23.87], [2.178, 9.725, 22.378], [2.176, 8.353, 23.85], [0.428, 8.313, 21.897], [7.43, 7.059, 23.486], [0.428, 0.34, 22.092], [9.179, 4.469, 22.395], [7.439, 3.059, 21.908], [5.675, 8.354, 23.856], [5.593, 3.419, 15.501], [3.93, 8.314, 21.898], [8.645, 2.357, 14.034], [4.874, 7.19, 15.718], [0.109, 6.328, 18.972], [0.352, 3.87, 18.07], [5.924, 0.251, 18.35], [0.269, 9.082, 18.126], [7.434, 8.308, 21.9], [3.928, 5.586, 22.101], [6.59, 0.864, 16.475], [3.933, 0.34, 22.094], [5.679, 4.474, 22.392], [2.181, 3.099, 23.862], [4.075, 9.881, 18.23], [5.796, 9.598, 20.188], [7.759, 6.363, 19.123], [0.427, 7.061, 23.484], [7.238, 4.018, 18.063], [3.972, 8.301, 19.603], [9.178, 0.653, 23.908], [9.222, 9.028, 20.26], [7.431, 5.586, 22.1], [2.176, 4.472, 22.391], [3.931, 3.062, 21.905], [2.144, 9.491, 20.206], [5.928, 6.52, 14.072], [2.413, 7.064, 19.534], [7.664, 6.989, 12.172], [0.318, 2.944, 16.396], [9.954, 7.476, 14.313], [6.458, 6.321, 16.643], [2.436, 1.951, 19.361], [8.35, 0.72, 12.068], [6.426, 10.121, 15.031], [2.264, 5.744, 17.669], [1.338, 7.434, 16.403], [4.946, 9.134, 15.403], [2.116, 4.261, 20.298], [7.736, 8.725, 14.881], [1.904, 4.861, 13.19], [1.647, 6.811, 14.19], [8.066, 6.366, 15.031], [2.013, 0.217, 18.223], [3.568, 3.691, 14.662], [6.62, 0.448, 13.562]]}, "structure_after_r2SCAN": {"cell_angstrom": [10.5, 10.5, 29.0], "elements": "O O O O O Si Si O Si Si Si Si O O O O O O Si O O O Si O Si Si O Si Si O O O O O O Si O O O O Si O O O O Si Si Si O O O Si Si Si O O O O O O O Si O O O Si O O Si Si O O Hf Hf O Hf Hf O Hf O O O O O Hf O O O O Hf O O Hf Hf Hf Hf Hf O Hf O O Hf Hf O O O O O O O O Hf O O Hf O Hf O O O O O Hf O O Hf O O O O O Hf O O O O Hf O Hf O O O Hf O O O O O Ti O O O Y Ti Y O O O O O Y Y Y Y O", "tags": "111000101010110100111100010011000101110011101011010100111101110001110000212121122211121111122121111122212111222222222221211111122122211121121222111111111111111111111", "positions_angstrom": [[4.315, 10.307, 12.116], [1.058, 7.986, 9.382], [8.788, 9.142, 10.603], [3.056, 2.138, 5.205], [9.836, 2.84, 7.498], [6.588, 8.017, 8.454], [8.189, 7.611, 10.662], [6.633, 6.939, 7.25], [2.653, 8.242, 9.191], [5.746, 5.693, 6.762], [6.208, 6.52, 12.433], [9.728, 3.36, 5.943], [7.737, 0.783, 9.959], [3.337, 1.558, 14.013], [7.892, 8.933, 8.3], [2.407, 1.402, 11.514], [4.562, 0.267, 6.372], [6.863, 2.815, 7.438], [3.956, 8.717, 12.059], [0.689, 1.456, 9.541], [7.714, 4.317, 14.107], [5.299, 7.797, 12.115], [1.737, 2.535, 6.039], [1.404, 1.349, 7.115], [3.181, 6.99, 6.618], [0.32, 6.581, 9.71], [0.522, 5.616, 8.447], [4.098, 9.515, 7.239], [8.553, 3.444, 13.019], [10.217, 9.262, 15.932], [2.936, 9.624, 8.39], [5.341, 8.984, 8.128], [10.031, 4.957, 6.068], [10.192, 1.784, 11.913], [1.696, 6.51, 6.217], [0.983, 2.002, 11.018], [3.323, 8.309, 10.63], [9.565, 6.834, 16.861], [3.284, 7.019, 8.252], [5.412, 4.876, 8.124], [3.695, 1.272, 12.483], [9.8, 4.418, 12.6], [6.727, 7.416, 9.933], [1.871, 3.975, 6.807], [7.466, 3.044, 11.816], [6.883, 3.196, 5.843], [0.823, 4.669, 11.982], [5.913, 3.452, 11.384], [3.531, 8.483, 6.116], [5.775, 5.062, 11.779], [0.426, 2.668, 5.083], [10.759, 7.912, 16.752], [5.512, 3.273, 8.238], [0.095, 1.511, 8.07], [9.224, 6.678, 9.883], [3.005, 8.254, 13.258], [0.854, 6.094, 11.176], [1.225, 3.603, 10.868], [6.562, 4.777, 5.714], [4.789, 2.604, 12.253], [8.162, 0.95, 19.05], [8.487, 10.181, 9.124], [9.449, 0.382, 7.972], [4.343, 6.039, 6.038], [8.344, 2.953, 5.235], [9.578, 8.844, 14.416], [5.618, 3.051, 9.847], [9.752, 9.859, 13.273], [0.892, 5.282, 6.908], [4.426, 1.811, 5.996], [4.299, 2.592, 7.419], [5.72, 2.302, 5.148], [7.831, 1.495, 23.451], [7.673, 2.735, 19.721], [2.578, 0.351, 23.87], [1.006, 7.753, 19.834], [4.33, 1.502, 23.45], [10.852, 0.842, 19.157], [9.56, 0.127, 17.8], [2.575, 5.605, 23.878], [0.828, 2.755, 21.872], [9.578, 8.044, 23.82], [5.957, 6.842, 19.868], [5.776, 1.696, 19.276], [4.27, 3.014, 19.722], [6.083, 0.351, 23.874], [2.069, 3.741, 15.932], [3.663, 5.803, 15.329], [4.43, 4.276, 18.206], [7.705, 2.848, 15.731], [9.325, 1.711, 16.672], [0.826, 5.28, 22.064], [4.326, 6.755, 23.448], [0.97, 2.648, 19.764], [9.579, 9.412, 22.341], [6.158, 5.437, 18.419], [7.807, 7.973, 19.748], [7.922, 9.147, 18.078], [9.505, 5.045, 18.017], [9.54, 3.66, 20.084], [9.576, 5.603, 23.881], [0.827, 1.498, 23.451], [6.079, 9.416, 22.345], [6.121, 4.064, 20.234], [6.078, 5.607, 23.877], [4.612, 6.872, 17.725], [9.411, 4.275, 16.104], [1.322, 1.136, 16.676], [7.83, 0.03, 22.053], [6.077, 2.793, 23.825], [9.579, 2.79, 23.833], [2.577, 9.418, 22.342], [2.575, 8.046, 23.814], [0.827, 8.006, 21.861], [7.829, 6.752, 23.45], [0.827, 0.033, 22.055], [9.578, 4.162, 22.358], [7.837, 2.752, 21.872], [6.074, 8.047, 23.82], [5.785, 3.145, 15.606], [4.329, 8.007, 21.862], [8.661, 2.13, 13.991], [5.204, 6.965, 15.726], [0.513, 6.101, 18.849], [0.646, 3.608, 18.029], [6.325, 0.015, 18.331], [0.628, 8.846, 18.09], [7.833, 8.002, 21.864], [4.327, 5.279, 22.065], [6.878, 0.646, 16.44], [4.331, 0.033, 22.058], [6.078, 4.167, 22.356], [2.58, 2.792, 23.825], [4.47, 9.641, 18.218], [6.201, 9.334, 20.159], [8.145, 6.115, 19.074], [0.826, 6.754, 23.447], [7.627, 3.765, 17.99], [4.357, 8.041, 19.556], [9.577, 0.346, 23.871], [9.619, 8.741, 20.251], [7.83, 5.279, 22.064], [2.575, 4.165, 22.354], [4.33, 2.755, 21.868], [2.525, 9.231, 20.159], [6.208, 6.407, 14.049], [2.798, 6.806, 19.51], [7.788, 6.96, 12.124], [0.631, 2.726, 16.33], [10.233, 7.352, 14.229], [6.813, 6.058, 16.592], [2.822, 1.732, 19.24], [8.417, 0.572, 12.07], [6.668, 9.904, 15.001], [2.629, 5.506, 17.597], [1.65, 7.222, 16.348], [5.219, 8.9, 15.437], [2.504, 3.987, 20.274], [8.013, 8.544, 14.871], [1.885, 4.778, 13.191], [1.922, 6.733, 14.132], [8.398, 6.174, 14.937], [2.398, -0.031, 18.175], [3.918, 3.518, 14.6], [6.699, 0.177, 13.492]]}, "run_times": ["melt and quench of 2 cells with the learned potential PET-MAD, 64 runs (165 atoms): 2,120 to 9,281 s each on 4 vCPUs (AMD EPYC, Intel Xeon).", "r²SCAN relaxation, 128 runs (165 atoms): 113 to 1,138 s each on 16 vCPUs (AMD EPYC, Intel Xeon).", "HSE06 single point, 4 runs (165 atoms): 720 to 931 s each on 16 vCPUs (Intel Xeon)."]}